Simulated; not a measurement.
{"formula": "RbReO4", "space_group": "I4_1/a", "property": "large polarons", "method": {"name": "r²SCAN, by Fröhlich's model and Feynman's solution of it, from the band masses, the Born charges and the vibrations at Γ", "program": "dft", "known_error": "In our tests on six simple semiconductors and halides, the electrons' coupling lay within 20% of the value that follows from measurements in five (listed by Devreese, arXiv:cond-mat/0004497) and was half of it in CuCl (whose measured phonon we took from memory), and holes, edges of d or f bands and compounds of Pb, Bi or Po weren't tested."}, "notes": ["Spin–orbit coupling is left out. Where an edge is made of the levels of Re, other than s levels, it can change that carrier's mass severalfold, and the other values change with the mass.", "Masses are in electron masses, at the polar phonons' energy from each band edge, and α is the Fröhlich coupling. The model leaves out short-range forces, which can trap a carrier whatever its α.", "The remaining notes are on the crystal's structure and ground state.", "The gap in r²SCAN is typically 20 to 30% too narrow, by our tests."], "caution": "Some of these results are doubtful; see the notes after them.", "values": {"electron_frohlich_coupling": 7.69, "electron_polaron_binding_meV": null, "electron_polaron_mass_m_e": null, "hole_frohlich_coupling": 13.0, "hole_polaron_binding_meV": null, "hole_polaron_mass_m_e": null, "mean_longitudinal_polar_phonon_meV": 25}, "structure": {"origin_choice": 2, "cell": {"a": 5.89, "c": 12.98}, "sites": [["Rb", "4a", 0, 0.25, 0.125], ["Re", "4b", 0, 0.25, 0.625], ["O", "16f", 0.1181, 0.0399, 0.7012]], "relaxed_in": "r²SCAN", "starting_structure": "a calculated one from the Materials Project"}, "ground_state": {"method": "r²SCAN", "program": "dft", "energy_above_hull_meV_per_atom": 0, "magnetic_order": "none"}, "notes_on_the_results": {"notes": ["ε∞ is 2.57 and ε₀ is 4.84, and 1/ε∞ − 1/ε₀, as a mean over directions, is 0.182. The longitudinal polar modes that screen most lie between 11 and 120 meV. One mean stands for them only roughly.", "Electrons, at Γ: the conductivity mass is 2.6, and α uses ⟨√m⟩² = 2.7. Summed over the polar modes, α is 7.69, and with a mean phonon of 25 meV the length √(ħ/2mω) is 7.4 Å. The polaron is bound by 231 meV, and its mass is 110. The polaron's binding and mass count as no value, since so strongly coupled a carrier may well trap itself and hop, which a large polaron's model doesn't describe.", "Holes, at Γ: the conductivity mass is 7.1, and α uses ⟨√m⟩² = 7.6, over 2 bands. Summed over the polar modes, α is 13.01, and with a mean phonon of 25 meV the length √(ħ/2mω) is 4.5 Å. The polaron is bound by 518 meV, and its mass is 4400. The bands' mixing, which is left out, would make the polaron heavier. By direction and band, the masses run from about 2.4 to 21 or more, so one mass stands for them only roughly. The polaron's binding and mass count as no value, since so strongly coupled a carrier may well trap itself and hop, which a large polaron's model doesn't describe."]}, "run_times": {"this_property": ["r²SCAN DFPT Γ-point phonons, permittivity and Born charges with their ground state (12 atoms, 4×4×4 k-mesh, further k-points of its own for the field's response): 41 s on 4 vCPUs (AMD EPYC 9R45).", "r²SCAN single point with band energies (12 atoms, 4×4×4 k-mesh, bands at 49 k-points): 12 s on 4 vCPUs (AMD EPYC).", "Together these used 3.5 vCPU-minutes."]}}